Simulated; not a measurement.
{"formula": "MgSiF6", "space_group": "Fm-3m", "property": "relaxed structure and formation energy", "method": {"name": "r²SCAN", "program": "dft", "known_error": "On oxides and halides in our tests, it missed measured formation enthalpies by 0.07 eV per atom and volumes by 1% on average. Its competing phases and elements may have used one too. Put on one zero, their energies agreed within 0.13 meV per atom in nine of ten, but about one magnetic run in fifty ended in another state."}, "notes": ["A learned potential took the relaxation's first steps, and DFT finished it. No distortion of lower symmetry was looked for, except any that an order of spins or orbitals brings, so the crystal may be unstable against one.", "The hull is built from a list of measured and predicted phases of these elements, in the same method. Most of those were relaxed by a learned potential and then loosely by DFT, which in a few left the potential's cell as it was.", "The formation energy is relative to hcp Mg, diamond Si and F₂ molecules.", "The gap of a halide in r²SCAN is typically 25 to 35% too narrow, by our tests."], "structure": {"cell": {"a": 7.315}, "sites": [["Mg", "4a", 0, 0, 0], ["Si", "4b", 0.5, 0.5, 0.5], ["F", "24e", 0.2694, 0, 0]], "relaxed_in": "r²SCAN", "before_relaxation": {"source": "a guess, made by putting other elements into a structure that a learned potential had relaxed, and scaling its cell", "space_group": "Fm-3m", "cell": {"a": 7.283}, "sites": [["Mg", "4a", 0, 0, 0], ["Si", "4b", 0.5, 0.5, 0.5], ["F", "24e", 0.2848, 0, 0]]}}, "values": {"formation_energy_eV_per_atom": -3.602, "energy_above_hull_meV_per_atom": 9, "cohesive_energy_eV_per_atom": 5.06, "band_gap_eV": 8.56, "gap_is_direct": true, "least_direct_gap_eV": 8.56, "density_g_per_cm3": 2.82, "volume_Å3_per_atom": 12.23, "magnetic_order": "none", "dimensions_of_bonding": 3, "is_polar": false, "nearest_neighbours_Å": {"Si–F": 1.69, "Mg–F": 1.97}, "neighbours": {"Mg": "6 F at 1.97 Å [MgF₆ octahedron]", "Si": "6 F at 1.69 Å [SiF₆ octahedron]", "F": "1 Si at 1.69 Å and 1 Mg at 1.97 Å"}, "shortest_distances_of_other_pairs_Å": {"Mg–Si": 3.66}, "lowest_mixture_of_other_formulas": [{"formula": "SiF4", "space_group": "I-43m", "share_of_atoms": 0.625, "formation_energy_eV_per_atom": -3.381, "structure_is_from": "the Materials Project"}, {"formula": "MgF2", "space_group": "P4_2/mnm", "share_of_atoms": 0.375, "formation_energy_eV_per_atom": -3.835, "structure_is_from": "the Materials Project"}], "energy_above_that_mixture_meV_per_atom": -51}, "notes_on_the_results": {"notes": ["Through its 6 F, Mg shares corners with 6 Si. Through its 6 F, Si shares corners with 6 Mg.", "The crystal lies 9 meV per atom above another structure of this formula, one built by analogy with a form of MgSnF₆, in space group R-3. That structure has a formation energy of −3.611 eV per atom and 11.3 Å³ per atom, and is listed with 8 atoms in its primitive cell. On its own mesh of k-points, that structure's gap is 8.9 eV in r²SCAN.", "No moments survive from a start with parallel spins.", "The band gap is direct, at Γ."]}, "run_times": {"relaxation_and_ground_state": ["The learned potential PET-MAD, first guess at the structure, which DFT may not use (8 atoms): 15 s on 4 vCPUs (AMD EPYC).", "r²SCAN single point, 2 runs (8 atoms): 3 s (7×7×7 k-mesh) and 8 s (5×5×5 k-mesh, spin-polarised) on 4 vCPUs (AMD EPYC).", "r²SCAN relaxation (8 atoms, 5×5×5 k-mesh, 5 steps): 5 s on 4 vCPUs (AMD EPYC).", "r²SCAN single point with band energies, 2 runs (8 atoms, 5×5×5 k-mesh): 4 s (bands at 2 k-points) and 7 s (bands at 29 k-points) on 4 vCPUs (AMD EPYC).", "Together these used 2.8 vCPU-minutes."]}}